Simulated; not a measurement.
{"formula": "Rb2SnI6", "space_group": "Fm-3m", "property": "Bader charges", "method": {"name": "r²SCAN+rVV10, with Bader's analysis of the density", "program": "our DFT code", "known_error": "In our tests on over 100 crystals, our DFT code's and VASP's mean charges of an element differed by 0.01 e in the median, and by about 0.3 e at most, in perchlorates, where our DFT code's match a calculation with all the electrons."}, "notes": ["A Bader charge is not an oxidation state: in a salt it's usually smaller, and in an alloy it also counts how the atoms share the space.", "Our own script averages the atoms' charges, and gives any maximum of the density on a bond between two like atoms of a non-metal or metalloid to those atoms.", "The values leave out spin–orbit coupling.", "The remaining notes are on the crystal's structure and ground state.", "A real form can lie above another if it is made at high pressure or temperature. DFT can also misrank two forms, as r²SCAN puts rutile above anatase, and hcp Co above bcc.", "The ground state's two gaps alone don't show whether spin–orbit coupling has inverted the bands."], "caution": "The crystal's structure or ground state is in some doubt; see the notes after the results.", "values": {"mean_charges_e": {"Rb": 0.87, "Sn": 1.34, "I": -0.51}, "mean_basin_volumes_Å3": {"Rb": 32.1, "Sn": 17.6, "I": 49.8}}, "structure": {"cell": {"a": 11.505}, "sites": [["Rb", "8c", 0.25, 0.25, 0.25], ["Sn", "4a", 0, 0, 0], ["I", "24e", 0.2489, 0, 0]], "relaxed_in": "r²SCAN+rVV10", "starting_structure": "a measured one from the Crystallography Open Database"}, "ground_state": {"method": "r²SCAN+rVV10", "program": "our DFT code", "energy_above_hull_meV_per_atom": 11, "magnetic_order": "none"}, "notes_on_the_results": {"notes": ["The remaining notes are on the crystal's structure and ground state.", "The crystal lies 11 meV per atom above another structure of this formula, one from Alexandria in space group P2_1/c.", "In r²SCAN+rVV10, a gap as narrow as this crystal's is often half the real one, or less."]}, "run_times": {"this_property": ["Our DFT code, r²SCAN+rVV10 single point with Bader charges (9 atoms, 5×5×5 k-mesh): 19 s on 4 vCPUs (AMD EPYC)."]}}